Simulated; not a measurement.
{"formula": "AlTi2V2N3", "space_group": "P6_3/mmc", "property": "orbital make-up of the electronic states", "method": {"name": "r²SCAN, with Löwdin's projections of the states", "program": "our DFT code", "known_error": "In our tests on 61 crystals, our DFT code and VASP agreed within 0.05 eV on a centre and 1 point on a share nine times in ten, but another choice of orbitals often changes a share by 10 to 60% of itself, and typically moves a centre by 0.1 eV, or by 0.3 for an early metal's d and 0.7 for a metal's p."}, "notes": ["Our DFT code projects the states on free atoms' orbitals, made orthogonal by Löwdin's method, and our own script averages over energy, so counts and shares are approximate.", "A shell's centre is the mean energy of the middle 80% of its filled states, over all its element's atoms, and its marks are the means around their 10% and 90% points. Its count includes its share of the bonds, so a formally empty shell has one too.", "What a shell has below the lowest energy that is counted, as in the 2s bands of N, O and F, is left out, so its count can be short.", "Energies are from the Fermi level, and states are counted down to −12 eV. A shell may have gaps between its marks, so its centre is a mean and needn't be a level. Weight in a distant band can pull a mark far out, and the centre too.", "Densities of states are of both spins, and are converged to about 5%, except beside narrow peaks and in dips. Those at the Fermi level are averaged over about 0.1 eV, so beside a steep edge they take in its tail.", "The rest of the states lies in shells that aren't named, such as most elements' outer s, or in no orbital, as between the atoms. Most metals' empty p shells aren't projected on, so their neighbours' counts and shares take in part of that weight.", "The remaining notes are on the crystal's structure and ground state.", "r²SCAN can give a metal moments that are too large, or that the real one lacks, and can choose the wrong order."], "caution": "The crystal's structure or ground state is in some doubt; see the notes after the results.", "values": {"filled_shells": {"Al 3p": {"electrons_per_atom": 2.3, "centre_eV": -3.54, "lower_mark_eV": -7.4, "upper_mark_eV": -1.7}, "Ti 3d": {"electrons_per_atom": 2.5, "centre_eV": -4.37, "lower_mark_eV": -7.2, "upper_mark_eV": -0.8}, "V 3d": {"electrons_per_atom": 3.8, "centre_eV": -2.51, "lower_mark_eV": -6.4, "upper_mark_eV": -0.5}, "N 2p": {"electrons_per_atom": 4.2, "centre_eV": -6.03, "lower_mark_eV": -7.6, "upper_mark_eV": -4.2}}, "states_at_the_fermi_level_per_eV_per_atom": 0.25, "mean_states_per_eV_per_atom_in_ranges_from_the_fermi_level": {"−1.5 to 0 eV": 0.35, "−0.3 to 0 eV": 0.19, "0 to 0.3 eV": 0.45, "0 to 1.5 eV": 0.8}, "shares_at_the_fermi_level_percent": {"V 3d": 44, "Ti 3d": 36, "N 2p": 10, "Al 3p": 6, "the rest": 4}, "states_at_the_fermi_level_per_eV_per_atom_of_its_element": {"Al 3p": 0.12, "Ti 3d": 0.36, "V 3d": 0.45, "N 2p": 0.064}}, "structure": {"cell": {"a": 2.946, "c": 22.895}, "sites": [["Al", "2c", "1/3", "2/3", 0.25], ["Ti", "4f", "1/3", "2/3", 0.0557], ["V", "4e", 0, 0, 0.1548], ["N", "2a", 0, 0, 0], ["N", "4f", "1/3", "2/3", 0.6078]], "relaxed_in": "r²SCAN", "starting_structure": "a calculated one, made by putting other elements into a structure from the Materials Project or the Crystallography Open Database and relaxing it with the learned potential PET-OMat"}, "ground_state": {"method": "r²SCAN", "program": "our DFT code", "energy_above_hull_meV_per_atom": 11, "magnetic_order": "antiferromagnetic"}, "notes_on_the_results": {"notes": ["Within 1.5 eV of the Fermi level the density of states, per eV and atom and averaged over about 0.1 eV, is highest (1.06) at the upper end of that range. Within 1.5 eV of the Fermi level it is lowest (0.17) at −0.15 eV.", "The remaining notes are on the crystal's structure and ground state.", "In its magnetic order, a distortion shifts atoms by up to 0.02 Å, which is averaged out in the structure that is given."]}, "run_times": {"this_property": ["Our DFT code, r²SCAN single point with density of states (32 atoms, 252 k-points, 858-point k-mesh for the density of states, spin-polarised): 1.9 min on 16 vCPUs (AMD EPYC)."]}}